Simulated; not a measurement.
{"formula": "Mn8Si", "space_group": "Fmm2", "property": "Bader charges", "method": {"name": "r²SCAN, with Bader's analysis of the density", "program": "our DFT code", "known_error": "In our tests on over 100 crystals, our DFT code's and VASP's mean charges of an element differed by 0.01 e in the median, and by about 0.3 e at most, in perchlorates, where our DFT code's match a calculation with all the electrons."}, "notes": ["Sites are numbered by element in the order of the structure's list, and are given only where an element's atoms differ by 0.05 e or more.", "A Bader charge is not an oxidation state: in a salt it's usually smaller, and in an alloy it also counts how the atoms share the space.", "Our own script averages the atoms' charges, and gives any maximum of the density on a bond between two like atoms of a non-metal or metalloid to those atoms.", "Electrons between the atoms, as in an electride, count as an atom's unless the density has a maximum there.", "The remaining notes are on the crystal's structure and ground state.", "A non-collinear magnetic order, of which none was calculated, may be lower.", "r²SCAN can give a metal moments that are too large, or that the real one lacks, and can choose the wrong order.", "r²SCAN's large moments on Mn made several metals' volumes over 5% too large in our tests."], "values": {"mean_charges_e": {"Mn": 0.1, "Si": -0.82}, "charges_of_unlike_sites_e": {"Mn1": 0.17, "Mn2": 0.07, "Mn3": 0.07, "Mn4": 0.15, "Mn5": 0.07}, "mean_basin_volumes_Å3": {"Mn": 13.1, "Si": 16.8}}, "structure": {"cell": {"a": 3.857, "b": 11.646, "c": 10.815}, "sites": [["Mn", "4a", 0, 0, 0], ["Mn", "4a", 0, 0, 0.3303], ["Mn", "8c", 0, 0.163, 0.1619], ["Mn", "8c", 0, 0.1661, 0.5], ["Mn", "8c", 0, 0.1666, 0.8291], ["Si", "4a", 0, 0, 0.6749]], "relaxed_in": "r²SCAN", "starting_structure": "a calculated one from the Alexandria database"}, "ground_state": {"method": "r²SCAN", "program": "our DFT code", "energy_above_hull_meV_per_atom": 52, "magnetic_order": "ferrimagnetic"}, "notes_on_the_results": {"notes": ["The remaining notes are on the crystal's structure and ground state.", "The crystal's relaxation began in space group I4/mmm with 9 atoms in the primitive cell, and didn't keep that symmetry."]}, "run_times": {"this_property": ["Our DFT code, r²SCAN single point with Bader charges (9 atoms, 648 k-points, spin-polarised): 61 s on 16 vCPUs (AMD EPYC)."]}}